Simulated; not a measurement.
{"formula": "ZrS3", "space_group": "P2_1/m", "property": "point defect", "of": {"defect": "P on S's site", "site": ["S", "2e", 0.0274, 0.25, 0.8285]}, "method": {"name": "HSE06 supercell at one k-point, with the atoms held where r²SCAN+rVV10 left them after a search in PBEsol, and corrected for its size", "program": "VASP 6.6.1, with our DFT code for the band gap and the permittivities, and pydefect 0.10.1 for the correction", "known_error": "Only two deep acceptors' levels were checked, which were 0.06 and 0.13 eV deeper than measured."}, "notes": ["Charges from +3 to −1 were calculated, in a supercell of 48 atoms whose images lie 9.8 Å apart. There, at one mean-value k-point, away from Γ, VASP relaxed 16 defect structures with PBEsol, and then, with r²SCAN+rVV10, the best at each charge that the defect held. A relaxation stops, often at its first step in the second functional, once it is predicted to gain under 4 meV more in the first or 8 meV in the second, and that gain is counted. One that runs out of steps may have up to 50 meV left. The size correction (after Kumagai and Oba) uses a static permittivity of 6.0 to 15.4 by axis. Of three sites it is on the one that is lowest at a charge of −1, by 0.03 and 0.73 eV in PBEsol. Its other charges were started only there, and on another site its levels may differ.", "Only the nearest neighbours are listed, so longer bonds may be left out.", "The remaining notes are on the crystal's structure and ground state.", "The gap in r²SCAN+rVV10 is typically 20 to 30% too narrow, by our tests."], "caution": "Some of these results are doubtful; see the notes after them.", "values": {"host_band_gap_eV": 1.98, "stable_charges": [3, 2, 1, 0, -1], "transition_levels": [{"charges": "+3/+2", "above_valence_band_eV": 0.38, "below_conduction_band_eV": 1.6}, {"charges": "+2/+1", "above_valence_band_eV": 0.47, "below_conduction_band_eV": 1.51}, {"charges": "+1/0", "above_valence_band_eV": 1.17, "below_conduction_band_eV": 0.81}, {"charges": "0/-1", "above_valence_band_eV": 1.29, "below_conduction_band_eV": 0.69}]}, "structure": {"cell": {"a": 5.147, "b": 3.637, "c": 9.014, "beta": 97.38}, "sites": [["Zr", "2e", 0.2153, 0.25, 0.3453], ["S", "2e", 0.0274, 0.25, 0.8285], ["S", "2e", 0.626, 0.25, 0.8317], ["S", "2e", 0.7375, 0.25, 0.4456]], "relaxed_in": "r²SCAN+rVV10", "starting_structure": "a calculated one from the Materials Project"}, "ground_state": {"method": "r²SCAN+rVV10", "program": "our DFT code", "energy_above_hull_meV_per_atom": 0, "magnetic_order": "none"}, "notes_on_the_results": {"notes": ["VASP then ran HSE06 on five of the defect's structures and on the perfect cell, with the atoms held. Those are the states that were stable in r²SCAN or might become so, and the hybrid hasn't tested any other charge. The valence-band top is the perfect cell's highest level, moved by r²SCAN's step from its k-point to the true top, and the gap of 2.0 eV is HSE06's by our DFT code.", "As the Fermi level rises through the gap, the defect's charge goes from +3 to +2, then +1, then 0, then −1. (+3/+2) lies 0.38 eV above the valence-band top and 1.60 eV below the conduction-band bottom. (+2/+1) lies 0.47 eV above the valence-band top and 1.51 eV below the conduction-band bottom. (+1/0) lies 1.17 eV above the valence-band top and 0.81 eV below the conduction-band bottom. (0/−1) lies 1.29 eV above the valence-band top and 0.69 eV below the conduction-band bottom.", "Counting from the valence-band top, the study from r²SCAN+rVV10's energies, in the same gap, has (+3/+2) at 0.20 eV; (+2/+1) at 0.48 eV; (+1/0) at 1.00 eV; (0/−1) at 1.26 eV.", "At a charge of −1, it has 1 S at 2.13 Å and 2 Zr at 2.58 Å, where S had 1 S at 2.07 Å and 2 Zr at 2.61 Å. At a charge of 0, with one unpaired electron and 46% of the atoms' spin on one P, it has 1 S at 2.07 Å, where S had 1 S at 2.07 Å. At a charge of +1, it has 2 S at 2.09 to 2.18 Å, where S had 1 S at 2.07 Å, and lies 0.7 Å off the site, and one S atom has moved 0.8 Å towards the defect's site. At a charge of +2, with one unpaired electron and 45% of the atoms' spin on one P, it has 2 S at 2.05 to 2.13 Å, where S had 1 S at 2.07 Å, and lies 0.8 Å off the site, and one S atom has moved 0.7 Å towards the defect's site. At a charge of +3, it has 3 S at 2.08 to 2.23 Å, where S had 1 S at 2.07 Å, and lies 1.2 Å off the site, and one S atom has moved 0.7 Å towards the defect's site.", "The charges +2 and 0 are stable by 0.06 eV at most, which is within this method's error, so they may not all be stable."]}, "run_times": {"this_property": ["Our DFT code, r²SCAN single point, 2 runs (8 atoms): 8 s (60 k-points) and 21 s (210 k-points) on 4 vCPUs (Intel Xeon).", "Our DFT code, r²SCAN single point with band energies, 4 runs (8 atoms): from 9 s (60 k-points, bands at 125 k-points) to 20 s (120 k-points, bands at 4 k-points) on 4 vCPUs (Intel Xeon), summing to 58 s.", "Our DFT code, HSE06 single point with band energies (8 atoms, 96 k-points, bands at 3 k-points): 46 s on 16 vCPUs (AMD EPYC).", "Our DFT code, r²SCAN DFPT Γ-point phonons, permittivity and Born charges with their ground state (8 atoms, 96 k-points, 96-point k-mesh for the density and further k-points of its own for the field's response): 16 s on 16 vCPUs (AMD EPYC).", "pydefect, finite-size charge corrections, 21 runs: 1 to 2 s each on 4 vCPUs, summing to 38 s.", "Its runs, timed or not, include those on the perfect crystal, and the semilocal search for the defect's structures."]}}